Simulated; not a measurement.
{"formula": "MnCo2NiN", "space_group": "P4/mmm", "property": "plasma frequency and Fermi velocity", "method": {"name": "r²SCAN", "program": "The DFT code and BoltzTraP2 26.3.1", "known_error": "In our tests on 28 metals, its plasma frequencies missed the measured ones by 13% in the median and were mostly too high, most of all in the magnets Fe and FeSn, at 1.7 and 2.6 times the measured."}, "notes": ["BoltzTraP2 interpolated the bands from 855 irreducible k-points. The sums over the Fermi surface are at 300 K, without spin–orbit coupling. The plasma frequency is Drude's, unscreened. All electrons are taken to have one mean free path λ, which isn't calculated. Correlations that make electrons heavier are left out.", "These are the figures of the magnetic order that is given, and can change much with that order.", "The remaining notes are on the crystal's structure and ground state.", "r²SCAN can give a metal moments that are too large, or that the real one lacks, and can choose the wrong order."], "structure": {"cell": {"a": 3.693, "c": 3.892}, "sites": [["Mn", "1a", 0, 0, 0], ["Co", "2e", 0, 0.5, 0.5], ["Ni", "1c", 0.5, 0.5, 0], ["N", "1b", 0, 0, 0.5]], "relaxed_in": "r²SCAN", "starting_structure": "a calculated one from the Alexandria database"}, "values": {"plasma_frequency_eV": 3.41, "rms_fermi_velocity_1e5_m_per_s": 2.9, "resistivity_times_mean_free_path_1e-16_ohm_m2": 14.4, "lowest_plasma_frequency_eV": 3.08, "highest_plasma_frequency_eV": 3.98, "resistivity_times_mean_free_path_along_best_axis_1e-16_ohm_m2": 11.1, "resistivity_times_mean_free_path_along_worst_axis_1e-16_ohm_m2": 16.8, "spin_polarisation_of_current_percent": 19}, "ground_state": {"method": "r²SCAN", "program": "dft", "energy_above_hull_meV_per_atom": 135, "magnetic_order": "ferromagnetic"}, "notes_on_the_results": {"notes": ["The plasma frequency is 3.08 eV in the ab plane and 3.98 along c, with a root mean square of 3.41.", "The resistivity times λ is 16.8 × 10⁻¹⁶ Ω m² in the ab plane and 11.1 along c, with a harmonic mean of 14.4.", "The mean plasma frequency is 2.63 eV for the majority spin and 2.16 eV for the minority spin, which add in squares. In these sums the two spins have 0.11 and 0.45 states per eV and atom, with root-mean-square velocities of 5.03 and 2.06 × 10⁵ m/s. With one relaxation time, the current's spin polarisation is 19%, in favour of the majority spin."]}, "run_times": {"this_property": ["r²SCAN single point with band energies (5 atoms, 1,600 k-points, bands at 135 k-points, spin-polarised): 23 s on 4 vCPUs (Intel Xeon).", "r²SCAN single point with band energies, 4 runs (5 atoms, 1,600 k-points, spin-polarised): from 7 s (bands at 320 k-points) to 15 s (bands at 855 k-points) on 16 vCPUs, summing to 44 s.", "BoltzTraP2, band interpolation and Boltzmann transport, 3 runs (5 atoms, 8 bands): from 8 s (135 irreducible k-points) to 12 s (855 irreducible k-points) on 4 vCPUs (Intel Xeon), summing to 30 s.", "Together these used 15 vCPU-minutes."]}}